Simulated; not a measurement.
{"formula": "Y2Se5", "space_group": "Cmcm", "property": "optical response and colour of a metal", "method": {"name": "r²SCAN+rVV10", "program": "dft", "known_error": "In our tests on 21 metals, its reflectance near 633 nm missed the measured one by 4 percentage points in the median, but by 19 to 28 in copper, TiN and AuAl₂, and in an earlier test by 38 in VN."}, "notes": ["The spectrum is that of independent particles, without local fields or spin–orbit coupling. The free electrons' damping isn't calculated, but taken as 0.1 eV. The transitions between bands are smeared by 0.1 eV, and their lifetimes, which would smooth peaks and dips, are left out.", "Local fields would change ε most for light polarised perpendicular to its layers.", "The lowest plasmon is taken as the first energy at which ε₁ rises through zero with an ε₂ under 2, or under 5 if that zero is sharp. The strongest peak of energy loss can lie far higher."], "structure": {"cell": {"a": 3.945, "b": 40.982, "c": 3.97}, "sites": [["Y", "4c", 0, 0.0996, 0.25], ["Y", "4c", 0, 0.3071, 0.25], ["Se", "4c", 0, 0.1738, 0.25], ["Se", "4c", 0, 0.3791, 0.25], ["Se", "4c", 0, 0.5429, 0.25], ["Se", "4c", 0, 0.75, 0.25], ["Se", "4c", 0, 0.9569, 0.25]], "relaxed_in": "r²SCAN+rVV10", "starting_structure": "a calculated one from the Alexandria database"}, "values": {"unscreened_plasma_energy_of_free_electrons_eV": 6.24, "least_unscreened_plasma_energy_over_polarisations_eV": 0.07, "polarisation_of_plasmon_and_onset": "along c", "lowest_plasmon_eV": 2.75, "interband_onset_eV": null, "width_of_clear_window_above_plasmon_eV": 0.0, "reflectance_percent": {"450 nm": 21, "550 nm": 61, "633 nm": 66, "650 nm": 67}, "permittivity_at_633_nm": {"ε1": -3.8, "ε2": 2.1}, "dip_in_reflectance": {"wavelength_nm": 440, "reflectance_percent": 17}, "interband_ε2": {"0.5 eV": 25, "0.75 eV": 6.7, "1 eV": 4.1, "1.25 eV": 2.9, "1.5 eV": 2.2, "2 eV": 1.6, "3 eV": 3.0, "5 eV": 10}, "plasmonic_quality_−ε1/ε2_at_633_nm": 1.8, "colour_CIELAB": {"L*": 82, "a*": -8, "b*": 39, "C*": 39}, "sunlight_absorbed_by_an_opaque_piece_percent": 40, "daylight_through_a_10_nm_film_percent": 60, "width_of_hyperbolic_range_eV": 2.27, "absorption_of_a_small_sphere_in_water_um2_per_um3": {"400 to 700 nm": 32, "700 to 1350 nm": 1.5}, "mean_interband_ε2_from_800_to_2500_nm": 6.3}, "ground_state": {"method": "r²SCAN+rVV10", "program": "dft", "energy_above_hull_meV_per_atom": 17, "magnetic_order": "none"}, "notes_on_the_results": {"notes": ["A reflectance is a flat surface's at normal incidence, and the colour is that of its mirror reflection in daylight. They and ε are means over polarisations. The film is free-standing, and the sunlight is AM1.5G. The sphere is far smaller than the wavelength, and a value for a range is a mean over photon energy. The dip is the lowest clear local minimum from 390 to 750 nm, and its place is only rough.", "The crystal is so anisotropic that the film is calculated from the whole tensor of ε, and not from its mean. The film's value is the daylight that passes through flat grains which are much wider than the wavelength, averaged over all their orientations, for unpolarised light that falls face on. A single crystal 10 nm thick would pass 45 to 73%, depending on its orientation. A film whose grains are far smaller than its thickness would pass 57%, by Bruggeman's effective medium. We haven't tested either model of the grains against a measured film, and grains of a size between them can give a value outside both.", "The free electrons' plasma energy is 6.24 eV (7.6 along a, 0.1 along b and 7.7 along c). The plasmon is given for light polarised along c, where the crystal conducts best. With the transitions between bands, the lowest plasmon lies at 2.75 eV, where that polarisation's ε₁ rises through zero and ε₂, with the free electrons' part, is 1.7. By axis, the lowest plasmons are: 2.74 eV along a, none under 8 eV along b and 2.75 eV along c.", "Up to 8 eV, the mean ε₂ of the transitions between bands has local peaks of 26 at 0.4 eV and 10 at 5.0 eV. For light polarised along c, the ε₂ of the transitions between bands is already over 1 at 0.3 eV, the lowest energy that is looked at, so no onset is given. It is over 1 at the plasmon, so no clear window, in which it would stay under 1, opens there.", "At 633 nm, by axis, ε is −10 + 2.6i along a, 8.9 + 1.1i along b and −10 + 2.7i along c. Depending on the polarisation, it reflects 87% along a, 25% along b and 87% along c, a contrast of 62 points.", "Between 0.5 and 5 eV, a small sphere of it in water absorbs with its most prominent peak at 2.42 eV, where its cross-section for each volume is 98 μm² per μm³ and ε is −3.4 + 1.8i for the polarisation that absorbs most. The sphere's plasmon needs ε₁ near −3.5 and a small ε₂.", "From 0.3 eV, the lowest energy that is looked at, to 2.57 eV the crystal is hyperbolic: ε₁ is negative for one polarisation and positive for another, and in both larger in size than ε₂. The loss matters least at 1.20 eV, where ε is −37 + 7.5i along a, 8.4 + 1.3i along b and −38 + 7.3i along c. Its upper end is set by the negative ε₁, and just beyond it ε is −1.8 + 1.8i along c."]}, "run_times": {"this_property": ["r²SCAN+rVV10 single point with independent-particle optics (14 atoms, 432 k-points, 216 bands, k·p interpolation between the k-points): 2.2 min on 16 vCPUs (AMD EPYC)."]}}